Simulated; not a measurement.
{"formula": "Ba2MgSnS5", "space_group": "Cmc2_1", "property": "phonon spectrum", "method": {"name": "harmonic phonons by finite displacements in r²SCAN+rVV10", "program": "The DFT code for the forces and phonopy 4.13 for the dynamical matrices, with our own scripts for the force constants, their interpolation and the sums", "known_error": "In our tests of r²SCAN on insulators without moments, the highest optical frequency at Γ, without any longitudinal shift, was typically 1.3% from the measured one (91 crystals) and the entropy at 298 K 1.2% (62), with nine in ten within about 6 and 4%, but one soft polar mode was 30% too low. Those tests had phonopy's usual interpolation, and not this one, which hasn't been tested against measurement. It's least sure for the softest sound waves, which it can make too stiff or too soft, and so for the displacements, above all in layers, chains or molecules."}, "notes": ["The force constants are from frozen waves at 6 distinct wavevectors, on a superlattice that is at least 7 Å across.", "The LO–TO splitting is from Born charges and ε∞ found by perturbation theory with r²SCAN.", "On a superlattice under 10 Å across the displacements may be off by 5% or more, since it has few of the long waves on which they rest.", "The sums over the modes are given whether or not the crystal survives to each temperature, and leave out anharmonicity and thermal expansion.", "An instability between the calculated wavevectors could be missed, as could a weak one to a uniform strain.", "The Debye temperature is that of a Debye spectrum with the same mean frequency, and can lie far from the usual one, which rests on the sound waves.", "Wavevectors q are in the reciprocal axes of the conventional cell. After ≡ comes the shortest equivalent one.", "The values leave out spin–orbit coupling."], "caution": "The crystal's structure or ground state is in some doubt; see the notes after the results.", "values": {"has_imaginary_modes": false, "highest_frequency_cm-1": 385, "optical_frequencies_at_gamma_cm-1": [48, 48, 51, 56, 57, 66, 66, 68, 73, 74, 76, 84, 87, 90, 92, 98, 108, 117, 117, 123, 123, 131, 137, 150, 150, 151, 152, 193, 193, 194, 195, 199, 204, 221, 223, 246, 247, 250, 264, 279, 283, 290, 293, 303, 310, 327, 335, 361, 361, 368, 385], "frequencies_at_zone_boundary_cm-1": {"q = (0, 0, 1/2)": [28, 28, 31, 31, 50, 50, 57, 57, 66, 66, 72, 72, 77, 77, 80, 80, 87, 87, 102, 102, 117, 117, 127, 127, 142, 142, 148, 148, 152, 152, 194, 194, 195, 195, 204, 204, 229, 229, 246, 246, 263, 263, 283, 283, 292, 292, 311, 311, 332, 332, 361, 361, 383, 383], "q = (1, 0, 0) ≡ (0, 1, 0)": [29, 38, 40, 42, 46, 50, 56, 56, 57, 61, 68, 69, 73, 77, 78, 84, 90, 91, 100, 102, 116, 117, 120, 124, 129, 141, 151, 151, 152, 165, 194, 194, 195, 196, 210, 212, 219, 224, 246, 247, 250, 270, 279, 285, 290, 293, 306, 306, 331, 340, 366, 368, 384, 384], "q = (1, 0, 1/2) ≡ (0, 1, 1/2)": [37, 37, 39, 39, 48, 48, 54, 54, 68, 68, 70, 70, 74, 74, 83, 83, 87, 87, 94, 94, 119, 119, 122, 122, 138, 138, 151, 151, 153, 153, 195, 195, 195, 195, 210, 210, 224, 224, 246, 246, 264, 264, 280, 280, 292, 292, 306, 306, 336, 336, 366, 366, 384, 384], "q = (1/2, 1/2, 0)": [56, 57, 61, 63, 68, 70, 73, 79, 80, 85, 87, 88, 99, 99, 104, 110, 113, 119, 123, 124, 132, 132, 150, 152, 158, 159, 172, 174, 183, 185, 196, 201, 201, 204, 212, 213, 225, 226, 243, 243, 265, 266, 269, 270, 286, 288, 314, 314, 322, 323, 352, 352, 359, 364], "q = (1/2, 1/2, 1/2)": [57, 57, 62, 62, 69, 69, 79, 79, 81, 81, 86, 86, 98, 98, 102, 102, 120, 120, 124, 124, 130, 130, 152, 152, 159, 159, 172, 172, 184, 184, 199, 199, 202, 202, 212, 212, 225, 225, 243, 243, 265, 265, 270, 270, 287, 287, 314, 314, 322, 322, 352, 352, 362, 362]}, "dispersion_cm-1": {"(ζ, 0, 0)": {"ζ = 0": [0, 0, 0, 48, 48, 51, 56, 61, 66, 66, 68, 73, 75, 76, 84, 87, 90, 96, 98, 108, 117, 117, 123, 123, 131, 137, 149, 150, 152, 158, 193, 193, 195, 199, 204, 207, 221, 223, 247, 250, 264, 271, 279, 283, 293, 303, 310, 327, 335, 335, 361, 361, 368, 385], "ζ = 1/2*": [56, 57, 63, 65, 67, 70, 72, 79, 79, 84, 86, 88, 97, 101, 106, 110, 113, 119, 123, 125, 131, 133, 149, 152, 159, 159, 172, 174, 183, 185, 196, 201, 202, 204, 212, 213, 225, 226, 243, 243, 265, 266, 269, 270, 286, 288, 314, 314, 322, 323, 352, 352, 359, 364], "ζ = 1": [29, 38, 40, 42, 46, 50, 56, 56, 57, 61, 68, 69, 73, 77, 78, 84, 90, 91, 100, 102, 116, 117, 120, 124, 129, 141, 151, 151, 152, 165, 194, 194, 195, 196, 210, 212, 219, 224, 246, 247, 250, 270, 279, 285, 290, 293, 306, 306, 331, 340, 366, 368, 384, 384]}, "(0, ζ, 0)": {"ζ = 0": [0, 0, 0, 48, 48, 51, 56, 57, 66, 66, 68, 73, 76, 78, 84, 87, 90, 92, 98, 109, 117, 117, 123, 127, 131, 138, 149, 151, 152, 162, 193, 195, 195, 199, 199, 210, 223, 229, 246, 247, 250, 268, 279, 288, 290, 293, 303, 310, 327, 342, 361, 368, 383, 385], "ζ = 1/2*": [19, 22, 29, 45, 48, 49, 55, 56, 62, 65, 67, 75, 75, 77, 82, 84, 89, 91, 98, 107, 117, 119, 119, 125, 128, 142, 150, 151, 152, 163, 193, 194, 195, 196, 207, 210, 221, 226, 246, 247, 250, 269, 279, 286, 290, 293, 304, 309, 329, 341, 363, 368, 383, 385], "ζ = 1": [29, 38, 40, 42, 46, 50, 56, 56, 57, 61, 68, 69, 73, 77, 78, 84, 90, 91, 100, 102, 116, 117, 120, 124, 129, 141, 151, 151, 152, 165, 194, 194, 195, 196, 210, 212, 219, 224, 246, 247, 250, 270, 279, 285, 290, 293, 306, 306, 331, 340, 366, 368, 384, 384]}, "(0, 0, ζ)": {"ζ = 0": [0, 0, 0, 48, 48, 51, 56, 57, 66, 66, 68, 74, 75, 76, 84, 87, 90, 92, 99, 108, 117, 117, 123, 130, 136, 137, 150, 151, 152, 152, 193, 193, 195, 195, 204, 204, 221, 233, 246, 247, 264, 265, 283, 284, 290, 293, 310, 313, 329, 335, 361, 362, 382, 385], "ζ = 1/4*": [14, 16, 26, 40, 43, 56, 59, 59, 60, 65, 73, 73, 75, 76, 82, 85, 87, 90, 99, 106, 117, 117, 124, 129, 138, 140, 148, 151, 151, 152, 193, 194, 195, 195, 204, 204, 224, 233, 246, 247, 263, 264, 283, 283, 291, 292, 310, 313, 330, 334, 361, 362, 382, 384], "ζ = 1/2": [28, 28, 31, 31, 50, 50, 57, 57, 66, 66, 72, 72, 77, 77, 80, 80, 87, 87, 102, 102, 117, 117, 127, 127, 142, 142, 148, 148, 152, 152, 194, 194, 195, 195, 204, 204, 229, 229, 246, 246, 263, 263, 283, 283, 292, 292, 311, 311, 332, 332, 361, 361, 383, 383]}}, "density_of_states": {"bin_width_cm-1": 20, "percent_of_modes": [0, 1, 7, 12, 9, 7, 7, 7, 3, 8, 5, 5, 3, 7, 4, 4, 4, 2, 4, 1]}, "mean_frequency_cm-1": 178, "mean_frequency_by_element_cm-1": {"Ba": 91, "Mg": 217, "Sn": 141, "S": 212}, "debye_temperature_of_the_mean_frequency_K": 341, "widest_gap_cm-1": 10, "branch_groups": [{"branches": 50, "range_cm-1": [0, 342], "kinetic_energy_percent": {"S": 54, "Ba": 24, "Mg": 12, "Sn": 11}}, {"branches": 4, "range_cm-1": [352, 385], "kinetic_energy_percent": {"S": 80, "Sn": 18}}], "zero_point_energy_meV_per_atom": 33.1, "vibrational_free_energy_meV_per_atom": {"50 K": 32, "100 K": 28, "200 K": 8, "298 K": -22, "600 K": -158, "1000 K": -396}, "vibrational_entropy_J_per_K_mol_atoms": {"50 K": 4.4, "100 K": 12.3, "200 K": 25.2, "298 K": 34.1, "600 K": 50.8, "1000 K": 63.4}, "isochoric_heat_capacity_J_per_K_mol_atoms": {"50 K": 7.8, "100 K": 15.2, "200 K": 21.3, "298 K": 23.1, "600 K": 24.5, "1000 K": 24.8}, "isochoric_specific_heat_at_298_K_J_per_g_K": 0.36, "mean_on_site_force_constant_N_per_m": {"Ba": 81, "Mg": 77, "Sn": 220, "S": 100}, "rms_displacement_along_one_axis_at_298_K_Å": {"Ba": 0.105, "Mg": 0.119, "Sn": 0.104, "S": 0.115}, "rms_displacement_along_one_axis_at_0_K_Å": {"Ba": 0.04, "Mg": 0.063, "Sn": 0.04, "S": 0.057}, "rms_displacement_by_axis_at_298_K_Å": {"Ba": {"a": 0.091, "b": 0.118, "c": 0.104}, "Mg": {"a": 0.12, "b": 0.117, "c": 0.12}, "Sn": {"a": 0.089, "b": 0.117, "c": 0.102}, "S": {"a": 0.114, "b": 0.12, "c": 0.111}}}, "structure": {"cell": {"a": 3.997, "b": 18.593, "c": 12.55}, "sites": [["Ba", "4a", 0, 0.1267, 0], ["Ba", "4a", 0, 0.133, 0.3701], ["Mg", "4a", 0, 0.2245, 0.65], ["Sn", "4a", 0, 0.4377, 0.2373], ["S", "4a", 0, 0.0397, 0.6259], ["S", "4a", 0, 0.2941, 0.0266], ["S", "4a", 0, 0.3156, 0.2979], ["S", "4a", 0, 0.3535, 0.6817], ["S", "4a", 0, 0.4984, 0.4029]], "relaxed_in": "r²SCAN+rVV10", "starting_structure": "a calculated one from the Alexandria database"}, "ground_state": {"method": "r²SCAN+rVV10", "program": "dft", "energy_above_hull_meV_per_atom": 72, "magnetic_order": "none"}, "notes_on_the_results": {"notes": ["For the interpolation, each force constant, apart from the dipoles' part, which is summed by Ewald's method, is shared among its pair's periodic images, with weights that fall as the seventh power of their distance, and the shares are then adjusted to meet Born and Huang's conditions of rotational invariance and zero stress. That leaves the modes at the superlattice's own wavevectors as they were calculated.", "The optical frequencies at Γ are without the shift of the longitudinal modes, which takes none above the highest.", "The zone's boundary is listed only where a wave doubles the cell. The softest mode there has 51% of its kinetic energy on Ba, 25% on S and 21% on Sn, and moves the atoms mostly along b. Ba moves furthest.", "The dispersion's lines are in the reciprocal axes of the conventional cell, and run from Γ up to the wave that doubles the primitive cell. A point with * is interpolated, which is least sure for the lowest branches, and can make a real mode imaginary, or an imaginary one real. At ζ = 0 the longitudinal modes have their shift for that direction. On a superlattice under 10 Å across, a low mode with * can be off by half or more, as one was in our test of HfVGe.", "The remaining notes are on the crystal's structure and ground state.", "At its size, the gap in r²SCAN+rVV10 is typically 20 to 40% too narrow, by our tests, and can be under half the real one."]}, "run_times": {"this_property": ["r²SCAN+rVV10 single point, 145 runs: from 18 s (18 atoms, 128 k-points) to 75 s (36 atoms, 64 k-points) on 16 vCPUs, summing to 1.7 h.", "r²SCAN DFPT permittivity and Born charges with their ground state (18 atoms, 80 k-points, 270-point k-mesh for the density and further k-points of its own for the field's response): 2.6 min on 16 vCPUs (AMD EPYC).", "phonopy, phonon spectrum and thermal properties from given force constants (18 atoms): 6 s on 4 vCPUs (Intel Xeon).", "phonopy, phonon spectrum and thermal properties from given force constants (18 atoms): 28 s on 1 vCPU (Intel Xeon).", "phonopy, phonon density of states from given force constants (18 atoms): 7 s on 1 vCPU (Intel Xeon).", "phonopy, phonon dispersion from given force constants (18 atoms): 1 s on 1 vCPU (Intel Xeon).", "Together these used 28 vCPU-hours."]}}